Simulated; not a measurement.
{"formula": "LiBaScBr6", "space_group": "P-31c", "property": "orbital make-up of the electronic states", "method": {"name": "r²SCAN+rVV10, with Löwdin's projections of the states", "program": "our DFT code", "known_error": "In our tests on 61 crystals, our DFT code and VASP agreed within 0.05 eV on a centre and 1 point on a share nine times in ten, but another choice of orbitals often changes a share by 10 to 60% of itself, and typically moves a centre by 0.1 eV, or by 0.3 for an early metal's d and 0.7 for a metal's p."}, "notes": ["Our DFT code projects the states on free atoms' orbitals, made orthogonal by Löwdin's method, and our own script averages over energy, so counts and shares are approximate.", "A shell's centre is the mean energy of the middle 80% of its filled states, over all its element's atoms, and its marks are the means around their 10% and 90% points. Its count includes its share of the bonds, so a formally empty shell has one too.", "Energies are from the valence-band top, and states are counted down to −17 eV. A shell may have gaps between its marks, so its centre is a mean and needn't be a level. Weight in a distant band can pull a mark far out, and the centre too.", "The shares of the highest filled and the lowest empty state are means over any states that are degenerate with them. Those within 0.3 eV can differ, since a flatter band nearby can outweigh that state.", "The rest of the states lies in shells that aren't named, such as most elements' outer s, or in no orbital, as between the atoms. Most metals' empty p shells aren't projected on, so their neighbours' counts and shares take in part of that weight.", "The empty d shell of Ba is projected on for the shares, and not for the counts.", "The d shells of Ba and Sc are wide enough to take in part of the neighbours' states, so their weight in the filled states can be too high.", "These states are calculated without spin–orbit coupling, which would split Ba 5p and Br 4p.", "The remaining notes are on the crystal's structure and ground state.", "The gap of a halide in r²SCAN+rVV10 is typically 25 to 35% too narrow, by our tests."], "structure": {"cell": {"a": 6.969, "c": 13.656}, "sites": [["Li", "2c", "1/3", "2/3", 0.25], ["Ba", "2b", 0, 0, 0], ["Sc", "2d", "2/3", "1/3", 0.25], ["Br", "12i", 0.0067, 0.3755, 0.6378]], "relaxed_in": "r²SCAN+rVV10", "starting_structure": "a calculated one from the Alexandria database"}, "values": {"filled_shells": {"Ba 5p": {"electrons_per_atom": 6.0, "centre_eV": -11.22, "lower_mark_eV": -11.8, "upper_mark_eV": -11.2}, "Sc 3d": {"electrons_per_atom": 1.5, "centre_eV": null, "lower_mark_eV": null, "upper_mark_eV": -0.9}, "Br 4p": {"electrons_per_atom": 5.6, "centre_eV": -1.18, "lower_mark_eV": -2.4, "upper_mark_eV": -0.2}}, "shares_within_0.3_eV_of_the_valence_band_top_percent": {"Br 4p": 98, "Ba 5d": 1, "Sc 3d": 1, "the rest": 1}, "shares_within_0.3_eV_of_the_conduction_band_bottom_percent": {"Sc 3d": 87, "Br 4p": 8, "Ba 5d": 2, "the rest": 3}, "shares_of_the_highest_filled_state_percent": {"Br 4p": 99, "Ba 5d": 1}, "shares_of_the_lowest_empty_state_percent": {"Sc 3d": 88, "Ba 5d": 5, "Br 4p": 4, "the rest": 3}}, "ground_state": {"method": "r²SCAN+rVV10", "program": "our DFT code", "energy_above_hull_meV_per_atom": 50, "magnetic_order": "none"}, "notes_on_the_results": {"notes": ["Part of Sc 3d lies far down, among the s bands, which pull its lower mark down to −8.5 eV, and can pull its centre too, which comes out at −1.89 eV, so neither is given as a value.", "The highest energy at which Ba 5p holds most of the states is −11.16 eV, and the next band begins 8.30 eV above that."]}, "run_times": {"this_property": ["Our DFT code, r²SCAN+rVV10 single point with density of states, 2 runs (18 atoms, 48 k-points, 324-point k-mesh for the density of states): 26 to 41 s each on 16 vCPUs (Intel Xeon).", "Of these, the runs added for the analysis of the shells (methods run: r²SCAN+rVV10) used 11 vCPU-minutes.", "Of these, the runs added for the analysis of the band edges (methods run: r²SCAN+rVV10) used 6.9 vCPU-minutes.", "A calculation may also rest on runs that weren't added for it."]}}